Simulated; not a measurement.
{"formula": "C13H9CoNO5", "space_group": "Imma", "property": "magnetic ground state among collinear orders", "method": {"name": "r²SCAN+rVV10", "program": "dft", "known_error": "On insulators without a U in our tests, it told rightly whether a magnet has a net moment or is an antiferromagnet in 124 of 135, missed measured ordered moments by 0.4 μB on average, and gave an order to 9 of 22 that really have none. Its competing phases and elements may have used any of our builds. Put on one zero, their energies agreed within 0.13 meV per atom in nine of ten, but about one magnetic run in fifty ended in another state."}, "notes": ["The moments are spins alone, and a site's is that within a sphere whose radius is about 0.4 of its atom's shortest bond.", "A label such as O1 counts that element's sites, in the structure's order.", "Without a U, the gap in r²SCAN+rVV10 of a compound with moments on an open d shell can be several times too narrow."], "caution": "Some of these results are doubtful; see the notes after them.", "structure": {"cell": {"a": 7.025, "b": 19.338, "c": 9.093}, "sites": [["N", "4e", 0, 0.25, 0.5105], ["H", "4e", 0, 0.25, 0.9305], ["H", "8h", 0, 0.1445, 0.5115], ["H", "8h", 0, 0.1387, 0.7896], ["H", "16j", 0.1967, 0.061, 0.4544], ["Co", "4c", 0.25, 0.25, 0.25], ["C", "4e", 0, 0.25, 0.8116], ["C", "8h", 0, 0.0688, 0.0484], ["C", "8h", 0, 0.143, 0.0976], ["C", "8h", 0, 0.1891, 0.5823], ["C", "8h", 0, 0.1881, 0.7337], ["C", "16j", 0.1713, 0.034, 0.0243], ["O", "4e", 0, 0.25, 0.3639], ["O", "16j", 0.1599, 0.1714, 0.1144]], "relaxed_in": "r²SCAN+rVV10", "starting_structure": "a measured one from the Crystallography Open Database"}, "values": {"magnetic_order": "antiferromagnetic", "kind_of_order_is_decided_in_this_method": true, "net_moment_μB_per_formula_unit": 0.0, "site_moments_μB": {"Co": [2.56, -2.56], "O1": [0.06, -0.06], "O2": [0.03, -0.03]}, "list_of_orders": [{"order": "the ground state's order (spins opposed in none of the Co–Co pairs at 3.51 Å, all at 9.09 Å and half at 10.69 Å)", "energy_meV_per_magnetic_atom": -4.5}, {"order": "spins opposed in none of the Co–Co pairs at 3.51 Å, none at 9.09 Å and all at 10.69 Å", "energy_meV_per_magnetic_atom": 0.0}, {"order": "parallel spins", "energy_meV_per_magnetic_atom": 0}, {"order": "spins opposed in half of the Co–Co pairs at 3.51 Å, none at 9.09 Å and half at 10.69 Å", "energy_meV_per_magnetic_atom": 0.5}, {"order": "spins opposed in all of the Co–Co pairs at 3.51 Å, none at 9.09 Å and all at 10.69 Å", "energy_meV_per_magnetic_atom": 0.9}]}, "ground_state": {"method": "r²SCAN+rVV10", "program": "dft", "energy_above_hull_meV_per_atom": 253}, "notes_on_the_results": {"notes": ["By their coarse meshes of k-points, the list's energies can be several meV off.", "Its volume ends 6% smaller than in the measured structure from which it began.", "Spins are parallel out to 7.02 Å, and opposed in all of the Co–Co pairs at 9.09 Å and in all at 9.75 Å. The spins form alternating (011) layers, 8.2 Å apart.", "This is the lowest state found from nine collinear starts. The list's distances and energies, per Co, are from rougher runs with fewer k-points, on the structure relaxed from parallel spins. With the two compared states relaxed and with the full k-points, this state lies 6.0 meV per Co below parallel spins. The list leaves out further states, from +0.5 up.", "In its magnetic order, a distortion shifts atoms by up to 0.03 Å, which is averaged out in the structure that is given."]}}